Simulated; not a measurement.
{"step": "Hf(N(CH3)2)3(Cp)* + H* → Hf(N(CH3)2)3* + CpH*", "abbreviations": {"CpH": "cyclopentadiene, C5H6", "Cp": "cyclopentadienyl, C5H5"}, "face": "HfN(100)", "about": "Part of a network of reactions for the thermal atomic layer deposition of HfN on itself. The slab was cut from the crystal at rev-vdW-DF2's lattice (a = 4.529 Å), and is 6.9 Å thick, with its lowest 50% of atoms held and Hf and N outermost. In rev-vdW-DF2 it had the lowest surface energy of 6 endings with the film's own formula, of 6 low-index faces that aren't polar, each in its smallest cell. In rev-vdW-DF2's tests of this slab with Cl, CO and an adatom, a finer k-mesh than the energies' moved an energy of adsorption by up to 0.02 eV (1.1%), a wider cell (where the site was the same) by 0.01 eV (0.6%), and more held layers by 0.07 eV (3.0%), where the percentages are of those energies' mean size. Its low work function can bring the program's warning of density in the vacuum, but 7.5 Å more vacuum moved the energies of NH₃, NH₂ and Br by at most 0.001 eV (0.1% of their binding). Vibrations are taken on a rigid slab, so by the reduced mass the stretch of a bond to one of its N, other than H's, can be a quarter or more too low.", "method": "Plane-wave PAW DFT in our DFT code. rev-vdW-DF2 made the structures and vibrations, from starts that learned potentials proposed, and r²SCAN+rVV10, optB88-vdW and RPBE are single points on those structures. optB88-vdW is close kin to rev-vdW-DF2, so their agreement shows little, and RPBE has no dispersion, so it binds large fragments too weakly. A star marks what is adsorbed. Each fragment is alone in its cell on a clean face, where a film that grows is crowded and rough. Energies are electronic, with no zero-point energy unless they say so. The slab is Hf60N60, with its lowest 60 atoms held, in a cell of 1.54 nm² by 27.5 Å, with a dipole correction. Its k-mesh is 2×2 shifted for structures and 3×3 shifted for energies, which are extrapolated from a Gaussian smearing of 0.2 eV. Each energy had a search for lower electronic states. rev-vdW-DF2's also tested for a magnet, and the other methods have spin only where it found one. Wavenumbers are with the slab held still, so by the reduced mass the stretch of a bond to one of its atoms is too low, by up to about half where that atom is much the lighter. Reactants and products are each at their lowest found, and apart, from runs that aren't among those timed here. For a metal complex that any cycle doses, a whole silane, H2, O2, O3 and N2O, that is only among the forms in which it lands from the gas. Atoms count as bonded within 1.22 times the sum of their covalent radii plus 0.1 Å, and hollows of different stacking aren't told apart.", "search": "The learned potential PET-MAD began 64 scans, and refined the lowest. Another learned potential climbed from 32 copies of the lowest tops. DFT tried 1 of the lowest paths, and a lower one may exist. Moves between sites and conformers are taken to be faster than the step. One calculator jumped between all these structures, which is the likely cause of any warning on its trajectory's energy.", "known_errors": ["Against 15 barriers of small molecules on Ru, Rh, Ir and NiAl, derived from measurements (three are those of functionals that match molecular beams, one of them RPBE), the mean absolute error was 0.41 eV (46% of the mean size) in rev-vdW-DF2, 0.50 (55%) in r²SCAN+rVV10, 0.35 (39%) in optB88-vdW and 0.16 (18%) in RPBE. On average rev-vdW-DF2 put the 7 from the gas 0.56 eV (77%) too low, the 5 splittings on the surface 0.29 eV (31%) too low and the 3 recombinations 0.28 eV (22%) too high. In rev-vdW-DF2, 29 differences between them of over 0.2 eV (0.87 on average) were 58% off, and 86% had the right sign. So rev-vdW-DF2 missed our pass mark (0.2 eV and 25%, with differences under 50% off and 85% right in sign). RPBE met it. Trends between faces are barely tested. No measured case had a halogen, a precursor or a large ligand, or was on Mo or a silicide.", "In all 26 whole reactions that were checked against tabulated enthalpies (of metal halides, carbonyls and RuO₄), all four methods put the way from the gaseous precursor to the film too far uphill, by a mean 1.6 to 1.9 eV a molecule (47% to 57% of the mean size). Their spread doesn't show this error, and how it's shared among the steps is unknown.", "A random 162 steps were searched again on PET-MAD alone, about three times as hard and from another seed. In rev-vdW-DF2 its top was over 0.1 eV lower (about 14% of a typical barrier) in 24, and that much higher in 11. Only 10 of the lower ones were converged saddles that lead to the products, and those were at most 0.5 eV lower.", "As a test of the program alone, VASP made r²SCAN+rVV10 single points on the same structures for 1099 steps of smaller fragments without spin. Its barriers differed from our DFT code's by a mean 0.004 eV (0.6% of their mean size), and by at most 0.03."], "outcome": "On the lowest proposed path DFT couldn't converge this step's saddle, so the barrier is only an estimate, which may be too high or too low. The top is no stationary point: DFT relaxed it with its reacting coordinates held where PET-MAD's path was highest, and with springs on any other bond within the adsorbate that was about to part. ", "reaction_energy_eV": {"rev-vdW-DF2": -0.31, "r²SCAN+rVV10": -0.41, "optB88-vdW": -0.34, "RPBE": -0.81, "range": "0.50 eV, 107% of their mean size (0.10 eV without RPBE)", "signs": "agree"}, "in_rev-vdW-DF2": {"apart": {"Hf(N(CH3)2)3(Cp)*": "Hf to 4 Hf and 1 N; N to 1 Hf (×3)", "H*": "H to 1 Hf", "Hf(N(CH3)2)3*": "Hf to 4 Hf and 1 N; N to 1 Hf (×2)", "CpH*": "C to 1 Hf (×4); H to 1 Hf"}, "at_the_top": {"bonds_to_the_slab_Å": {"Hf1–N(s)": [2.38], "Hf1–Hf(s)": [2.97, 3.16, 3.73, 3.74], "N15–Hf(s)": [2.35], "N24–Hf(s)": [2.29], "C29–Hf(s)": [2.38], "C31–N(s)": [1.51], "C31–Hf(s)": [2.56, 2.65], "H32–Hf(s)": [2.1], "C33–Hf(s)": [2.46], "C35–Hf(s)": [2.34]}, "own_bonds_Å": {"Hf1–N6": 2.08, "C2–N6": 1.45, "N6–C7": 1.46, "Hf1–N15": 2.23, "C11–N15": 1.47, "N15–C16": 1.47, "Hf1–N24": 2.68, "C20–N24": 1.47, "N24–C25": 1.47, "Hf1–C29": 2.14, "C29–C31": 1.7, "C31–H32": 1.15, "C31–C33": 1.51, "C33–C35": 1.56, "Hf1–C37": 2.82, "C29–C37": 1.56, "C35–C37": 1.55, "C37–H39": 1.17}, "bader_charge_e": -1.36, "bader_charges_e": {"Hf1": 2.05, "C2": 0.35, "N6": -1.16, "C7": 0.34, "C11": 0.27, "N15": -1.2, "C16": 0.3, "C20": 0.31, "N24": -1.18, "C25": 0.32, "C29": -0.63, "C31": 0.21, "C33": -0.36, "C35": -0.38, "C37": -0.01}, "work_function_eV": {"clean": 2.87, "with_it": 2.81}, "d_band_centre_of_the_bonded_atoms_when_clean_eV": 1.44, "largest_move_of_a_slab_atom_Å": 0.24, "structure_Å": "Hf1 0.00 0.00 2.36; C2 0.92 -1.48 5.11; H3 0.24 -1.65 5.98; H4 0.91 -2.40 4.50; H5 1.94 -1.36 5.52; N6 0.50 -0.32 4.35; C7 0.49 0.84 5.23; H8 0.21 1.75 4.70; H9 -0.23 0.70 6.06; H10 1.48 1.02 5.70; C11 -3.03 1.20 2.61; H12 -3.17 1.09 3.71; H13 -3.37 0.25 2.15; H14 -3.69 2.03 2.29; N15 -1.64 1.51 2.26; C16 -1.37 2.82 2.88; H17 -0.35 3.16 2.67; H18 -2.08 3.58 2.48; H19 -1.53 2.80 3.98; C20 2.04 3.15 3.06; H21 1.84 3.06 4.14; H22 3.06 3.57 2.95; H23 1.34 3.90 2.65; N24 1.93 1.86 2.35; C25 3.02 1.04 2.87; H26 3.02 0.02 2.44; H27 2.95 0.91 3.97; H28 4.03 1.47 2.65; C29 -0.69 -2.01 2.15; H30 0.20 -2.32 2.75; C31 -1.11 -3.50 1.43; H32 -0.22 -4.16 1.72; C33 -2.36 -4.06 2.08; H34 -2.12 -4.55 3.05; C35 -3.08 -2.70 2.30; H36 -3.97 -2.79 2.94; C37 -1.97 -1.90 3.04; H38 -1.74 -2.34 4.03; H39 -2.26 -0.79 3.29; Hf(s) -1.26 1.59 -0.06; Hf(s) 1.88 2.29 0.09; Hf(s) -0.40 -1.51 -0.16; Hf(s) 2.69 -0.80 -0.11; N(s) 0.68 0.39 0.12; Hf(s) 0.46 -4.71 -0.19; N(s) -1.46 -3.46 -0.03; Hf(s) -2.81 -5.44 0.09; Hf(s) -3.64 -2.26 0.07"}}, "notes": ["Whatever has over nine atoms other than H is in a wider cell than the rest. Each energy is taken against its own cell's clean slab."], "run_times": ["a search for a fragment's poses with the learned potential PET-MAD (158 atoms): 2,225 s on 16 vCPUs (AMD EPYC).", "a search for a step's saddles with the learned potential PET-MAD (159 atoms): 8,243 s on 16 vCPUs (Intel Xeon).", "rev-vdW-DF2 search for a saddle and its ends in our DFT code, with the learned potential PET-MAD choosing the steps (159 atoms): 37,006 s on 16 vCPUs (Intel Xeon).", "rev-vdW-DF2 relaxation of a slab in our DFT code (120 atoms): 125 s on 16 vCPUs (AMD EPYC).", "a run of our DFT code that needed more memory, 2 runs (120 to 159 atoms): 303 to 345 s each on 16 vCPUs (AMD EPYC, Intel Xeon).", "rev-vdW-DF2 single point on a slab in our DFT code, with a search for lower electronic states, 2 runs (120 to 159 atoms): 695 to 1,102 s each on 32 vCPUs (AMD EPYC, Intel Xeon).", "r²SCAN+rVV10 single point on a slab in our DFT code, with a search for lower electronic states, 2 runs (120 to 159 atoms): 527 to 994 s each on 16 vCPUs (AMD EPYC, Intel Xeon).", "optB88-vdW single point on a slab in our DFT code, with a search for lower electronic states, 2 runs (120 to 159 atoms): 257 to 323 s each on 16 vCPUs (AMD EPYC, Intel Xeon).", "RPBE single point on a slab in our DFT code, with a search for lower electronic states, 2 runs (120 to 159 atoms): 203 to 226 s each on 16 vCPUs (Intel Xeon).", "rev-vdW-DF2 single point on a slab in our DFT code, with a search for lower electronic states (120 atoms): 122 s on 16 vCPUs (AMD EPYC).", "searches for saddles and their ends with a learned potential, and not DFT (159 atoms): 66 s on one shared H100.", "rev-vdW-DF2 force constants of an adsorbate by finite differences in our DFT code, 7 runs (159 atoms): 1,675 to 6,174 s each on 16 vCPUs (AMD EPYC, Intel Xeon)."]}